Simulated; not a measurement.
{"formula": "BiScO4", "space_group": "P2/c", "property": "Seebeck coefficient against doping and temperature", "of": {"carriers": "electrons"}, "method": {"name": "Boltzmann equation at a constant relaxation time, on HSE06's bands with spin–orbit coupling, as our own script fitted them to its levels and r²SCAN's", "program": "The DFT code and BoltzTraP2 26.3.1", "known_error": "In our only tests with gaps over 1 eV in r²SCAN, on three oxides and TiCoSb, whose gaps reach 2.2 eV, it fell short of all 14 measured coefficients, typically by a third."}, "notes": ["BoltzTraP2 interpolated the bands from 319 k-points that symmetry leaves distinct, and misses further points near the edges by about 2 meV.", "Each mass is that of one parabolic band with as many electrons and the same conductivity or Seebeck coefficient.", "The values without an axis are for grains of all orientations side by side. In so low a symmetry the axes are the conductivity's principal ones, which are found anew at each doping and temperature.", "While one sign of carrier conducts, the coefficient depends on how the relaxation time changes with energy, and not on its length. The second set of values has scattering in proportion to the density of states, which in doped crystals missed measurements by more, nearly always falling short, and sometimes had the wrong sign.", "Doping only moves the Fermi level in the static crystal's bands, which is crude at 10²¹ per cm³. Phonon drag and polarons are left out, and whether the crystal can be so doped or so heated isn't calculated.", "The remaining notes are on the crystal's structure and ground state.", "The gap in r²SCAN is typically 20 to 30% too narrow, by our tests."], "structure": {"cell": {"a": 4.903, "b": 5.804, "c": 5.324, "beta": 91.31}, "sites": [["Bi", "2e", 0, 0.1751, 0.25], ["Sc", "2f", 0.5, 0.6643, 0.25], ["O", "4g", 0.2291, 0.1057, 0.9253], ["O", "4g", 0.2723, 0.3964, 0.4205]], "relaxed_in": "r²SCAN", "starting_structure": "a calculated one from the Open Quantum Materials Database"}, "values": {"net_doping_per_cm3": [1e+18, 1e+19, 1e+20, 1e+21], "seebeck_coefficient_microvolt_per_K": {"300 K": [-389, -200, -67, -33], "600 K": [-490, -296, -136, -64], "900 K": [-566, -370, -197, -91]}, "seebeck_coefficient_with_scattering_by_density_of_states_microvolt_per_K": {"300 K": [-335, -152, -30, -7], "600 K": [-424, -230, -63, -9], "900 K": [-478, -282, -102, -12]}, "seebeck_coefficient_by_axis_microvolt_per_K": {"best conducting": {"300 K": [-390, -202, -69, -35], "600 K": [-493, -299, -138, -66], "900 K": [-568, -372, -198, -92]}, "second": {"300 K": [-389, -201, -68, -32], "600 K": [-492, -298, -139, -63], "900 K": [-569, -374, -201, -89]}, "third": {"300 K": [-386, -197, -62, -30], "600 K": [-482, -288, -126, -62], "900 K": [-554, -359, -185, -92]}}, "conductivity_over_relaxation_time_1e18_per_ohm_m_s": {"300 K": [0.063, 0.62, 5.5, 35], "600 K": [0.058, 0.57, 5.2, 34], "900 K": [0.051, 0.51, 4.7, 33]}, "conductivity_over_relaxation_time_by_axis_1e18_per_ohm_m_s": {"best conducting": {"300 K": [0.077, 0.76, 6.8, 46], "600 K": [0.071, 0.7, 6.4, 45], "900 K": [0.064, 0.63, 5.9, 42]}, "second": {"300 K": [0.076, 0.74, 6.6, 45], "600 K": [0.069, 0.68, 6.2, 43], "900 K": [0.062, 0.62, 5.7, 41]}, "third": {"300 K": [0.038, 0.37, 3.1, 16], "600 K": [0.033, 0.32, 2.8, 16], "900 K": [0.028, 0.28, 2.4, 15]}}, "fermi_level_above_the_conduction_band_bottom_eV": {"300 K": [-0.05, 0.02, 0.16, 0.45], "600 K": [-0.16, -0.04, 0.13, 0.43], "900 K": [-0.3, -0.12, 0.09, 0.41]}, "conductivity_mass_in_electron_masses": {"300 K": [0.45, 0.45, 0.51, 0.79], "600 K": [0.49, 0.49, 0.55, 0.82], "900 K": [0.55, 0.56, 0.6, 0.86]}, "seebeck_mass_in_electron_masses": {"300 K": [0.44, 0.45, 0.49, 1.1], "600 K": [0.49, 0.49, 0.57, 1.1], "900 K": [0.58, 0.59, 0.67, 1.1]}, "highest_power_factor_over_relaxation_time_1e10_W_per_m_K2_s": {"300 K": 4.1, "600 K": 14, "900 K": 27}, "doping_at_that_power_factor_per_cm3": {"300 K": 6e+20, "600 K": 7e+20, "900 K": 8e+20}, "seebeck_coefficient_at_that_power_factor_microvolt_per_K": {"300 K": -42, "600 K": -73, "900 K": -101}, "with_a_coefficient_of_at_least_100_microvolt_per_K": {"highest_power_factor_over_relaxation_time_1e10_W_per_m_K2_s": {"300 K": 2.8, "600 K": 12}, "doping_at_that_power_factor_per_cm3": {"300 K": 3e+19, "600 K": 3e+20}, "seebeck_coefficient_at_that_power_factor_microvolt_per_K": {"300 K": -133, "600 K": -101}}, "gap_of_these_bands_eV": 2.63}, "ground_state": {"method": "r²SCAN", "program": "dft", "energy_above_hull_meV_per_atom": 23, "magnetic_order": "none"}, "notes_on_the_results": {"notes": ["The bands are r²SCAN's, corrected by a fit to HSE06's own levels at 56 k-points. Near the edges the fit misses a point that is left out of it by about 10 meV, on average.", "The bands have a gap of 2.63 eV, against a gap of 1.60 eV in r²SCAN with spin–orbit coupling.", "Within 0.3 eV of their bottom, the conduction bands have minima at Γ (one valley) and at the zone-boundary point k = (0.5, 0.5, 0) (one valley, 0.25 eV higher). Here k is in the reciprocal axes of the conventional cell. Valleys with a barrier of under 15 meV between them count as one.", "The highest power factor is sought among the dopings of 10¹⁷ to 10²¹ per cm³ that give the coefficient the carriers' own sign, and leave the Fermi level within 0.5 eV of the gap. At 300 and 600 K its coefficient is under 100 μV/K in size, so the carriers' own conduction of heat would leave a poor thermoelectric."]}, "run_times": {"this_property": ["r²SCAN+SOC single point with band energies, 6 runs (12 atoms, 60 k-points): from 9 s (bands at 14 k-points) to 24 s (bands at 86 k-points) on 16 vCPUs (AMD EPYC), summing to 95 s.", "Gaussian-process model of a hybrid's correction to the bands, 4 runs: 2 to 3 s each on 4 vCPUs (AMD EPYC), summing to 9 s.", "HSE06+SOC single point with band energies, 3 runs (12 atoms, 36 k-points, light settings): from 62 s (bands at 12 k-points) to 87 s (bands at 18 k-points) on 16 vCPUs (AMD EPYC), summing to 3.8 min.", "BoltzTraP2, band interpolation and Boltzmann transport (12 atoms, 12 bands, 319 irreducible k-points): 6 s on 4 vCPUs (AMD EPYC).", "BoltzTraP2, band interpolation and search for valleys (12 atoms, 12 bands, 319 irreducible k-points): 3 s on 4 vCPUs (AMD EPYC).", "Together these used 88 vCPU-minutes."]}}